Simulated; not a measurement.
{"formula": "Cr4Al13Si4", "space_group": "F-43m", "property": "Bader charges", "method": {"name": "r²SCAN, with Bader's analysis of the density", "program": "our DFT code", "known_error": "In our tests on over 100 crystals, our DFT code's and VASP's mean charges of an element differed by 0.01 e in the median, and by about 0.3 e at most, in perchlorates, where our DFT code's match a calculation with all the electrons."}, "notes": ["Sites are numbered by element in the order of the structure's list, and are given only where an element's atoms differ by 0.05 e or more.", "A Bader charge is not an oxidation state: in a salt it's usually smaller, and in an alloy it also counts how the atoms share the space.", "Our own script averages the atoms' charges, and gives any maximum of the density on a bond between two like atoms of a non-metal or metalloid to those atoms.", "Electrons between the atoms, as in an electride, count as an atom's unless the density has a maximum there.", "The remaining notes are on the crystal's structure and ground state.", "r²SCAN puts the magnetic metals Cr, Fe and Co too low in energy beside many of their compounds, so one that has been made can seem unstable, most of all where that element is among its competing phases.", "r²SCAN can give a metal moments that are too large, or that the real one lacks, and can choose the wrong order."], "structure": {"cell": {"a": 10.839}, "sites": [["Cr", "16e", 0.342, 0.342, 0.342], ["Al", "4a", 0, 0, 0], ["Al", "24f", 0.3095, 0, 0], ["Al", "24g", 0.5584, 0.25, 0.25], ["Si", "16e", 0.1275, 0.1275, 0.1275]], "relaxed_in": "r²SCAN", "starting_structure": "a calculated one from the Materials Project"}, "values": {"mean_charges_e": {"Cr": -1.6, "Al": 1.0, "Si": -1.66}, "charges_of_unlike_sites_e": {"Al1": 1.98, "Al2": 1.26, "Al3": 0.59}, "mean_basin_volumes_Å3": {"Cr": 18.9, "Al": 11.9, "Si": 22.0}}, "ground_state": {"method": "r²SCAN", "program": "our DFT code", "energy_above_hull_meV_per_atom": 29, "magnetic_order": "ferromagnetic"}, "run_times": {"this_property": ["Our DFT code, r²SCAN single point with Bader charges (21 atoms, 7×7×7 k-mesh, spin-polarised): 46 s on 16 vCPUs (AMD EPYC)."]}}